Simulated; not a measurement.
{"material": "Tl on Ga₂AsP(001)", "family": "semiconductors under one contact", "design": {"semiconductor": "Ga2AsP", "face": "(001)", "contact": "Tl"}, "name": "Tl on Ga₂AsP(001)", "semiconductor": "Ga2AsP", "semiconductor_face": "(001)", "contact": "Tl", "contact_structure": "hcp", "contact_space_group": "P6_3/mmc", "spin": "none, so any magnetic order is left out", "terminating_element": null, "segregated_element": null, "method": "Periodic cells of alternating semiconductor and contact, each with two interfaces and its own orientation of the contact, which takes the strain. The learned potential PET-MAD chose each cell's endings and arrangement. Our DFT code then relaxed all but the semiconductor's middle in r²SCAN (PAW, 480 eV). A barrier joins r²SCAN's Fermi level to the bulk's HSE06 band edges through the electrostatic potential in that middle, with spin–orbit coupling in the valence edge. It and the interface energy are means of the cell's two interfaces. The interface energy is against the bulk semiconductor and the strained contact, whose strain energy is the learned potential's, at the chemical potentials given, which are in the middle of any range that is left free, and against the pure element for any added atoms. That with no reservoir has each cell at the potentials that favour it least, of those that the two crystals allow with the difference between the two mixed elements held as given. A relaxation has settled once its forces are under 0.12 eV/Å and the next step promises under 0.03 eV, or once they are under 0.35 eV/Å and two steps have gained under 0.03 eV.", "check_against_measurements": {"summary": "The calculated electron barriers were compared with 84 published values, for cleanly laid metals and a few silicides on 16 semiconductors, and their difference between two semiconductors under one contact was 0.42 eV off (root mean square), or 0.38 eV without two partly finished cases. Diamond, SiC, GaN and ZnO were then set aside, as their barriers had been 0.6 to 1.2 eV off in separate checks of changing the contact, and on the other eleven it was 0.30 eV off, against 0.58 eV for predicting none, with barriers that were 0.16 eV too low on average, and nearly 0.4 eV on ZnS, ZnTe and CdTe. The difference between two contacts on one III–V crystal was worse than predicting none, and so was that between two nitrides or other such compounds on Si or Ge. On Ge, counting a later comparison, six of the seven contacts that were calculated under 0.35 eV measure 0.49 to 0.60. The ordered alloys, InAs, GaSb, AlSb, AlP, BP, BAs, BeTe, CdSe, the polar faces of CdS, compound contacts on any of these but Si and Ge, hole barriers, interface energies and the effect of changing the face are unchecked.", "properties": {"electron barrier": {"bar": "missed, with an error in a change of 0.42 eV, against a bar of 0.40 and 1.50 for predicting no change, once two partly finished cases are counted", "least_change_taken_as_resolved": "0.45 eV"}}, "failed": {"a barrier's change between two contacts on one III–V crystal": "an error in a change of 0.22 eV, against a bar of 0.40 and 0.17 for predicting no change", "a barrier's change between two nitrides or other such compounds on Si or Ge": "an error in a change of 0.36 eV, against a bar of 0.40 and 0.26 for predicting no change"}}, "notes": ["arsenic's chemical potential is against its layers as r²SCAN relaxed them, which lie much further apart than in grey arsenic", "every interface is clean and at 0 K; the search lets the outer 3 to 4 Å of each crystal mix, which for a reactive metal can take up most or all of the contact, as that may be only 11 Å thick", "the search is short and can miss the lowest arrangement, and the barriers have no image lowering or band bending", "the k-mesh is shifted to leave out the zone's centre, so states at a band's very edge aren't sampled; a negative barrier means that the Fermi level lies in the band, and its size is rough", "VASP supplied the band edges' small steps from the k-mesh to the true extrema, and the spin–orbit shift", "the two mixed elements' chemical potentials differ as the energies of formation of GaAs and GaP do, or as nearly as the contact allows", "Ga₂AsP is an ordered crystal, which stands for the alloy with equal parts"], "caution": "Some of these results are doubtful; see the notes after them.", "electron_barrier_eV": 1.27, "hole_barrier_eV": 0.54, "hse06_band_gap_eV": 1.81, "interface_energy_J_per_m2": 0.79, "interface_energy_with_no_reservoir_J_per_m2": 0.94, "values_are": "means over the cells", "cells_without_a_result": 0, "barrier_standard_error_eV": 0.08, "barrier_standard_error_is": "from the 0.14 eV by which such a contact's cells usually scatter", "chemical_potentials_against_the_elements_eV": {"Ga": -0.44, "As": -0.44, "P": -0.59, "Tl": 0.0}, "cells": [{"contact_face": "(10-10)", "contact_strains_percent": [-0.2, -5.6], "area_angstrom2": 92.7, "formula": "As30Ga49P24Tl40", "electron_barrier_eV": 1.3, "hole_barrier_eV": 0.51, "interface_energy_J_per_m2": 0.77, "k_mesh": [6, 2, 1], "largest_force_eV_per_angstrom": 0.044, "relaxation_settled": true, "thickest_mixed_layer_angstrom": 0.0, "contact_atoms": 40, "contact_atoms_over_3.6_angstrom_from_the_semiconductors": 26, "structure_from_the_learned_potential": {"lattice_angstrom": [[3.93, 3.931, 0.0], [-11.791, 11.792, 0.0], [-8.076, 4.591, 37.823]], "species": ["Tl", "Tl", "Tl", "Tl", "Tl", "Tl", "Tl", "Tl", "Tl", "Tl", "Tl", "Tl", "Tl", "Tl", "Tl", "Ga", "As", "As", "As", "As", "As", "As", "Ga", "Ga", "Ga", "Ga", "Ga", "Ga", "P", "P", "P", "P", "P", "P", "Ga", "Ga", "Ga", "Ga", "Ga", "Ga", "As", "As", "As", "As", "As", "As", "Ga", "Ga", "Ga", "Ga", "Ga", "Ga", "P", "P", "P", "P", "P", "P", "Ga", "Ga", "Ga", "Ga", "Ga", "Ga", "As", "As", "As", "As", "As", "As", "Ga", "Ga", "Ga", "Ga", "Ga", "Ga", "P", "P", "P", "P", "P", "P", "Ga", "Ga", "Ga", "Ga", "Ga", "Ga", "As", "As", "As", "As", "As", "As", "Ga", "Ga", "Ga", "Ga", "Ga", "Ga", "P", "P", "P", "P", "P", "P", "Ga", "Ga", "Ga", "Ga", "Ga", "Ga", "As", "As", "As", "As", "As", "As", "Tl", "Tl", "Tl", "Tl", "Tl", "Tl", "Tl", "Tl", "Tl", "Tl", "Tl", "Tl", "Tl", "Tl", "Tl", "Tl", "Tl", "Tl", "Tl", "Tl", "Tl", "Tl", "Tl", "Tl", "Tl"], "cartesian_positions_angstrom": [[-6.498, 13.889, -15.276], [0.588, 7.103, -15.678], [3.323, 4.868, -15.227], [-1.62, 9.412, -14.917], [-3.886, 11.729, -14.781], [0.522, 3.903, -13.916], [-2.194, 5.996, -13.861], [-6.726, 10.718, -13.392], [-9.433, 12.781, -13.468], [-4.383, 8.35, -12.889], [-2.316, 2.872, -12.503], [-5.934, 13.656, -12.04], [3.227, 3.747, -11.749], [-1.094, 8.476, -11.633], [-7.284, 7.734, -11.333], [0.143, 3.92, -11.034], [-3.933, 9.135, -9.777], [-3.956, 6.549, -9.748], [-0.02, 6.063, -9.848], [-7.848, 10.514, -9.782], [0.03, 1.828, -9.783], [-7.841, 13.089, -9.731], [-5.895, 9.831, -8.336], [-1.97, 9.838, -8.302], [-1.977, 1.984, -8.354], [-1.971, 5.964, -8.332], [-9.793, 9.812, -8.319], [-9.812, 13.665, -8.293], [-5.828, 11.783, -6.962], [-9.861, 11.739, -6.917], [-1.928, 7.892, -6.932], [-5.963, 7.874, -6.962], [1.979, 3.91, -7.003], [-1.98, 3.96, -6.995], [-7.861, 7.862, -5.61], [-7.861, 11.792, -5.61], [-3.93, 3.931, -5.61], [-3.93, 7.862, -5.61], [0.0, 0.0, -5.61], [0.0, 3.931, -5.61], [-7.861, 9.827, -4.171], [-7.861, 13.758, -4.171], [-3.93, 5.896, -4.171], [-3.93, 9.827, -4.171], [0.0, 1.965, -4.171], [0.0, 5.896, -4.171], [-5.896, 13.758, -2.731], [-9.826, 13.758, -2.731], [-1.965, 9.827, -2.731], [-5.896, 9.827, -2.731], [1.965, 5.896, -2.731], [-1.965, 5.896, -2.731], [-5.896, 11.792, -1.39], [-9.826, 11.792, -1.39], [-1.965, 7.862, -1.39], [-5.896, 7.862, -1.39], [1.965, 3.931, -1.39], [-1.965, 3.931, -1.39], [-7.861, 7.862, -0.048], [-7.861, 11.792, -0.048], [-3.93, 3.931, -0.048], [-3.93, 7.862, -0.048], [0.0, 0.0, -0.048], [0.0, 3.931, -0.048], [-7.861, 9.827, 1.39], [-7.861, 13.758, 1.39], [-3.93, 5.896, 1.39], [-3.93, 9.827, 1.39], [0.0, 1.965, 1.39], [0.0, 5.896, 1.39], [-5.896, 13.758, 2.83], [-9.826, 13.758, 2.83], [-1.965, 9.827, 2.83], [-5.896, 9.827, 2.83], [1.965, 5.896, 2.83], [-1.965, 5.896, 2.83], [-5.896, 11.792, 4.172], [-9.826, 11.792, 4.172], [-1.965, 7.862, 4.172], [-5.896, 7.862, 4.172], [1.965, 3.931, 4.172], [-1.965, 3.931, 4.172], [-7.861, 7.862, 5.513], [-7.861, 11.792, 5.513], [-3.93, 3.931, 5.513], [-3.93, 7.862, 5.513], [0.0, 0.0, 5.513], [0.0, 3.931, 5.513], [-7.841, 9.83, 6.93], [-7.884, 13.753, 6.93], [-3.921, 5.883, 6.962], [-3.951, 9.819, 6.954], [0.019, 1.971, 6.952], [-0.013, 5.908, 6.962], [-9.827, 9.831, 8.305], [-1.954, 2.021, 8.37], [-1.978, 9.77, 8.375], [-5.91, 9.836, 8.424], [-9.815, 13.749, 8.423], [-1.967, 5.899, 8.446], [-5.953, 7.801, 9.686], [2.013, 3.991, 9.683], [-9.814, 11.706, 9.718], [-5.918, 11.885, 9.714], [-2.006, 7.857, 9.812], [-1.924, 3.934, 9.8], [-3.96, 11.791, 11.069], [-4.062, 7.828, 11.111], [-11.775, 11.805, 11.072], [0.119, 3.958, 11.106], [0.012, 7.857, 11.14], [-7.864, 11.803, 11.096], [-4.606, 9.852, 12.526], [0.663, 1.951, 12.527], [-8.55, 13.765, 12.543], [-7.187, 9.834, 12.533], [-4.12, 5.899, 12.674], [0.201, 5.875, 12.666], [-1.957, 7.577, 13.979], [-1.958, 4.162, 14.107], [-9.772, 9.944, 14.116], [2.488, 4.703, 14.361], [-6.389, 7.126, 14.336], [-6.282, 10.614, 15.553], [-8.905, 12.834, 15.542], [0.549, 3.113, 16.541], [-3.925, 8.422, 16.42], [-1.18, 5.955, 16.826], [-4.239, 5.052, 17.661], [4.107, 3.705, 17.437], [1.818, 6.093, 18.222], [-9.098, 9.43, 17.378], [-6.774, 7.249, 17.809], [-8.023, 12.233, 18.864], [1.52, 2.708, 19.671], [-0.975, 4.887, 19.876], [-3.043, 7.681, 19.46], [-5.636, 9.954, 19.326], [-10.871, 11.221, 20.705], [-1.346, 1.682, 21.474], [-3.89, 3.908, 21.055], [-5.918, 6.595, 20.985], [-8.546, 8.844, 20.746]]}, "structure_relaxed_in_r2scan": {"lattice_angstrom": [[3.93, 3.931, 0.0], [-11.791, 11.792, 0.0], [-7.882, 4.977, 38.035]], "species": ["Tl", "Tl", "Tl", "Tl", "Tl", "Tl", "Tl", "Tl", "Tl", "Tl", "Tl", "Tl", "Tl", "Tl", "Tl", "Ga", "As", "As", "As", "As", "As", "As", "Ga", "Ga", "Ga", "Ga", "Ga", "Ga", "P", "P", "P", "P", "P", "P", "Ga", "Ga", "Ga", "Ga", "Ga", "Ga", "As", "As", "As", "As", "As", "As", "Ga", "Ga", "Ga", "Ga", "Ga", "Ga", "P", "P", "P", "P", "P", "P", "Ga", "Ga", "Ga", "Ga", "Ga", "Ga", "As", "As", "As", "As", "As", "As", "Ga", "Ga", "Ga", "Ga", "Ga", "Ga", "P", "P", "P", "P", "P", "P", "Ga", "Ga", "Ga", "Ga", "Ga", "Ga", "As", "As", "As", "As", "As", "As", "Ga", "Ga", "Ga", "Ga", "Ga", "Ga", "P", "P", "P", "P", "P", "P", "Ga", "Ga", "Ga", "Ga", "Ga", "Ga", "As", "As", "As", "As", "As", "As", "Tl", "Tl", "Tl", "Tl", "Tl", "Tl", "Tl", "Tl", "Tl", "Tl", "Tl", "Tl", "Tl", "Tl", "Tl", "Tl", "Tl", "Tl", "Tl", "Tl", "Tl", "Tl", "Tl", "Tl", "Tl"], "cartesian_positions_angstrom": [[-6.806, 13.93, -15.2], [0.329, 7.007, -15.649], [3.396, 4.98, -15.427], [-1.761, 9.53, -14.87], [-4.066, 11.772, -15.087], [0.715, 4.043, -14.031], [-2.437, 6.147, -13.797], [-6.946, 10.748, -13.655], [-9.736, 12.779, -13.24], [-4.446, 8.729, -12.927], [-2.1, 3.029, -12.611], [-5.884, 13.429, -11.983], [3.259, 3.676, -11.654], [-1.056, 8.28, -11.543], [-7.054, 7.756, -11.301], [0.33, 3.962, -11.045], [-3.934, 9.089, -9.76], [-3.961, 6.539, -9.726], [0.01, 6.065, -9.805], [-7.856, 10.539, -9.768], [0.029, 1.867, -9.785], [-7.816, 13.09, -9.672], [-5.905, 9.826, -8.324], [-1.974, 9.834, -8.279], [-1.951, 1.998, -8.332], [-1.961, 5.954, -8.318], [-9.775, 9.823, -8.283], [-9.808, 13.678, -8.283], [-5.827, 11.776, -6.95], [-9.859, 11.756, -6.909], [-1.93, 7.884, -6.926], [-5.959, 7.875, -6.948], [1.978, 3.92, -6.992], [-1.975, 3.964, -6.976], [-7.861, 7.862, -5.61], [-7.861, 11.792, -5.61], [-3.93, 3.931, -5.61], [-3.93, 7.862, -5.61], [0.0, 0.0, -5.61], [0.0, 3.931, -5.61], [-7.861, 9.827, -4.171], [-7.861, 13.758, -4.171], [-3.93, 5.896, -4.171], [-3.93, 9.827, -4.171], [0.0, 1.965, -4.171], [0.0, 5.896, -4.171], [-5.896, 13.758, -2.731], [-9.826, 13.758, -2.731], [-1.965, 9.827, -2.731], [-5.896, 9.827, -2.731], [1.965, 5.896, -2.731], [-1.965, 5.896, -2.731], [-5.896, 11.792, -1.39], [-9.826, 11.792, -1.39], [-1.965, 7.862, -1.39], [-5.896, 7.862, -1.39], [1.965, 3.931, -1.39], [-1.965, 3.931, -1.39], [-7.861, 7.862, -0.048], [-7.861, 11.792, -0.048], [-3.93, 3.931, -0.048], [-3.93, 7.862, -0.048], [0.0, 0.0, -0.048], [0.0, 3.931, -0.048], [-7.861, 9.827, 1.39], [-7.861, 13.758, 1.39], [-3.93, 5.896, 1.39], [-3.93, 9.827, 1.39], [0.0, 1.965, 1.39], [0.0, 5.896, 1.39], [-5.896, 13.758, 2.83], [-9.826, 13.758, 2.83], [-1.965, 9.827, 2.83], [-5.896, 9.827, 2.83], [1.965, 5.896, 2.83], [-1.965, 5.896, 2.83], [-5.896, 11.792, 4.172], [-9.826, 11.792, 4.172], [-1.965, 7.862, 4.172], [-5.896, 7.862, 4.172], [1.965, 3.931, 4.172], [-1.965, 3.931, 4.172], [-7.861, 7.862, 5.513], [-7.861, 11.792, 5.513], [-3.93, 3.931, 5.513], [-3.93, 7.862, 5.513], [0.0, 0.0, 5.513], [0.0, 3.931, 5.513], [-7.854, 9.833, 6.931], [-7.899, 13.758, 6.933], [-3.922, 5.885, 6.96], [-3.964, 9.822, 6.95], [0.011, 1.973, 6.958], [-0.019, 5.908, 6.962], [-9.845, 9.844, 8.3], [-1.965, 2.025, 8.374], [-1.986, 9.77, 8.355], [-5.924, 9.84, 8.415], [-9.828, 13.767, 8.431], [-1.972, 5.899, 8.444], [-5.968, 7.799, 9.66], [2.0, 4.005, 9.7], [-9.835, 11.722, 9.712], [-5.941, 11.892, 9.693], [-2.023, 7.872, 9.783], [-1.936, 3.932, 9.792], [-3.982, 11.794, 11.023], [-4.073, 7.835, 11.069], [-11.782, 11.817, 11.08], [0.094, 3.958, 11.111], [-0.015, 7.876, 11.11], [-7.886, 11.803, 11.068], [-4.672, 9.859, 12.46], [0.678, 1.951, 12.542], [-8.577, 13.764, 12.523], [-7.208, 9.828, 12.475], [-4.122, 5.908, 12.613], [0.103, 5.917, 12.626], [-2.013, 7.575, 14.021], [-2.063, 4.182, 14.111], [-9.801, 9.934, 14.262], [2.312, 4.636, 14.352], [-6.44, 7.134, 14.229], [-6.318, 10.63, 15.418], [-9.154, 12.912, 15.462], [0.148, 3.007, 16.596], [-4.222, 8.296, 16.434], [-0.532, 6.189, 16.731], [-3.658, 5.164, 17.46], [4.213, 3.319, 17.405], [1.999, 5.611, 18.604], [-8.684, 9.137, 17.342], [-6.711, 6.757, 18.0], [-7.876, 12.053, 18.876], [1.639, 2.557, 19.676], [-1.057, 4.835, 19.779], [-2.692, 7.689, 19.422], [-5.656, 9.743, 19.528], [-10.805, 11.309, 20.768], [-1.105, 1.839, 21.675], [-3.867, 4.043, 21.137], [-5.653, 6.786, 21.035], [-8.654, 8.889, 20.88]]}}, {"contact_face": "(10-10)", "contact_strains_percent": [-0.5, -5.3], "area_angstrom2": 92.7, "formula": "As31Ga51P24Tl40", "electron_barrier_eV": 1.25, "hole_barrier_eV": 0.56, "interface_energy_J_per_m2": 0.73, "k_mesh": [4, 4, 1], "largest_force_eV_per_angstrom": 0.073, "relaxation_settled": true, "thickest_mixed_layer_angstrom": 0.0, "contact_atoms": 40, "contact_atoms_over_3.6_angstrom_from_the_semiconductors": 26, "structure_from_the_learned_potential": {"lattice_angstrom": [[3.93, 7.861, 0.0], [-7.861, 7.861, 0.0], [0.644, -0.936, 38.431]], "species": ["Tl", "Tl", "Tl", "Tl", "Tl", "Tl", "Tl", "Tl", "Tl", "Tl", "Tl", "Tl", "Tl", "Tl", "As", "Ga", "Ga", "Ga", "As", "As", "As", "As", "As", "As", "Ga", "Ga", "Ga", "Ga", "Ga", "Ga", "P", "P", "P", "P", "P", "P", "Ga", "Ga", "Ga", "Ga", "Ga", "Ga", "As", "As", "As", "As", "As", "As", "Ga", "Ga", "Ga", "Ga", "Ga", "Ga", "P", "P", "P", "P", "P", "P", "Ga", "Ga", "Ga", "Ga", "Ga", "Ga", "As", "As", "As", "As", "As", "As", "Ga", "Ga", "Ga", "Ga", "Ga", "Ga", "P", "P", "P", "P", "P", "P", "Ga", "Ga", "Ga", "Ga", "Ga", "Ga", "As", "As", "As", "As", "As", "As", "Ga", "Ga", "Ga", "Ga", "Ga", "Ga", "P", "P", "P", "P", "P", "P", "Ga", "Ga", "Ga", "Ga", "Ga", "Ga", "As", "As", "As", "As", "As", "As", "Tl", "Tl", "Tl", "Tl", "Tl", "Tl", "Tl", "Tl", "Tl", "Tl", "Tl", "Tl", "Tl", "Tl", "Tl", "Tl", "Tl", "Tl", "Tl", "Tl", "Tl", "Tl", "Tl", "Tl", "Tl", "Tl"], "cartesian_positions_angstrom": [[1.408, 6.672, -15.637], [-7.213, 8.434, -15.457], [-1.622, 5.22, -15.476], [-0.712, 11.594, -15.14], [-3.978, 10.089, -15.199], [-1.822, 2.018, -13.721], [-3.52, 13.181, -14.026], [-4.171, 7.091, -13.855], [1.171, 3.701, -13.898], [-1.041, 8.442, -13.821], [-1.183, 11.743, -11.8], [1.806, 6.901, -12.352], [-6.669, 7.948, -11.824], [-1.844, 4.955, -12.214], [-4.377, 11.77, -11.053], [-3.293, 7.876, -11.095], [0.826, 3.89, -10.993], [-0.683, 7.873, -10.927], [0.041, 1.865, -9.853], [-0.009, 9.926, -9.854], [-3.932, 5.851, -9.848], [-3.982, 13.855, -9.809], [0.018, 5.857, -9.678], [-3.95, 9.797, -9.663], [-1.958, 1.98, -8.397], [-5.897, 5.883, -8.351], [-2.034, 5.838, -8.284], [-1.887, 9.861, -8.292], [-5.978, 9.785, -8.268], [2.002, 5.945, -8.237], [-1.962, 11.808, -6.951], [-5.904, 7.827, -6.948], [1.969, 3.927, -6.958], [1.972, 7.915, -6.954], [-1.969, 3.89, -6.954], [-1.968, 7.855, -6.978], [-3.93, 3.931, -5.61], [-3.93, 7.862, -5.61], [-3.93, 11.792, -5.61], [0.0, 0.0, -5.61], [0.0, 3.931, -5.61], [0.0, 7.862, -5.61], [-3.93, 5.896, -4.171], [-3.93, 9.827, -4.171], [-3.93, 13.758, -4.171], [0.0, 1.965, -4.171], [0.0, 5.896, -4.171], [0.0, 9.827, -4.171], [-1.965, 13.758, -2.731], [-5.896, 9.827, -2.731], [1.965, 5.896, -2.731], [1.965, 9.827, -2.731], [-1.965, 5.896, -2.731], [-1.965, 9.827, -2.731], [-1.965, 11.792, -1.39], [-5.896, 7.862, -1.39], [1.965, 3.931, -1.39], [1.965, 7.862, -1.39], [-1.965, 3.931, -1.39], [-1.965, 7.862, -1.39], [-3.93, 3.931, -0.048], [-3.93, 7.862, -0.048], [-3.93, 11.792, -0.048], [0.0, 0.0, -0.048], [0.0, 3.931, -0.048], [0.0, 7.862, -0.048], [-3.93, 5.896, 1.39], [-3.93, 9.827, 1.39], [-3.93, 13.758, 1.39], [0.0, 1.965, 1.39], [0.0, 5.896, 1.39], [0.0, 9.827, 1.39], [-1.965, 13.758, 2.83], [-5.896, 9.827, 2.83], [1.965, 5.896, 2.83], [1.965, 9.827, 2.83], [-1.965, 5.896, 2.83], [-1.965, 9.827, 2.83], [-1.965, 11.792, 4.172], [-5.896, 7.862, 4.172], [1.965, 3.931, 4.172], [1.965, 7.862, 4.172], [-1.965, 3.931, 4.172], [-1.965, 7.862, 4.172], [-3.93, 3.931, 5.513], [-3.93, 7.862, 5.513], [-3.93, 11.792, 5.513], [0.0, 0.0, 5.513], [0.0, 3.931, 5.513], [0.0, 7.862, 5.513], [-3.931, 5.895, 6.943], [-3.93, 9.812, 6.954], [-3.934, 13.77, 6.95], [-0.003, 1.965, 6.945], [0.002, 5.882, 6.951], [-0.002, 9.84, 6.955], [-1.968, 5.84, 8.382], [-5.894, 5.954, 8.381], [-5.902, 9.776, 8.385], [-1.962, 2.019, 8.389], [1.964, 5.897, 8.398], [-1.966, 9.824, 8.403], [1.922, 7.919, 9.694], [-5.857, 11.735, 9.693], [-1.947, 7.791, 9.696], [-1.99, 11.859, 9.689], [-5.916, 7.864, 9.821], [-1.951, 3.932, 9.826], [-0.009, 7.843, 11.087], [-3.922, 11.821, 11.083], [-3.859, 7.827, 11.09], [-0.085, 11.826, 11.092], [0.121, 3.904, 11.115], [3.807, 7.886, 11.115], [-3.274, 9.832, 12.532], [-0.661, 9.823, 12.538], [0.671, 5.917, 12.601], [-4.594, 13.737, 12.599], [-3.955, 5.897, 12.653], [0.002, 1.964, 12.676], [-1.749, 4.166, 13.923], [-6.144, 7.607, 13.958], [-5.508, 11.015, 14.387], [1.58, 8.641, 14.398], [-2.074, 7.568, 14.46], [-1.908, 12.06, 14.509], [-4.298, 14.324, 16.339], [0.37, 5.432, 16.201], [-4.956, 8.161, 16.913], [-3.02, 3.604, 16.805], [-1.954, 9.733, 17.001], [0.131, 2.168, 17.404], [1.11, 8.372, 18.026], [-4.641, 11.417, 17.922], [-2.105, 6.601, 18.149], [-1.562, 13.047, 18.191], [1.24, 5.513, 19.59], [-0.935, 10.213, 20.072], [-7.441, 7.376, 19.608], [-1.733, 3.759, 19.807], [-4.08, 8.687, 20.025], [-3.489, 12.069, 21.054], [1.98, 8.723, 21.404], [-4.241, 5.644, 21.36], [-6.636, 10.38, 21.116], [-1.133, 7.174, 21.355]]}, "structure_relaxed_in_r2scan": {"lattice_angstrom": [[3.93, 7.861, 0.0], [-7.861, 7.861, 0.0], [0.748, -0.972, 38.321]], "species": ["Tl", "Tl", "Tl", "Tl", "Tl", "Tl", "Tl", "Tl", "Tl", "Tl", "Tl", "Tl", "Tl", "Tl", "As", "Ga", "Ga", "Ga", "As", "As", "As", "As", "As", "As", "Ga", "Ga", "Ga", "Ga", "Ga", "Ga", "P", "P", "P", "P", "P", "P", "Ga", "Ga", "Ga", "Ga", "Ga", "Ga", "As", "As", "As", "As", "As", "As", "Ga", "Ga", "Ga", "Ga", "Ga", "Ga", "P", "P", "P", "P", "P", "P", "Ga", "Ga", "Ga", "Ga", "Ga", "Ga", "As", "As", "As", "As", "As", "As", "Ga", "Ga", "Ga", "Ga", "Ga", "Ga", "P", "P", "P", "P", "P", "P", "Ga", "Ga", "Ga", "Ga", "Ga", "Ga", "As", "As", "As", "As", "As", "As", "Ga", "Ga", "Ga", "Ga", "Ga", "Ga", "P", "P", "P", "P", "P", "P", "Ga", "Ga", "Ga", "Ga", "Ga", "Ga", "As", "As", "As", "As", "As", "As", "Tl", "Tl", "Tl", "Tl", "Tl", "Tl", "Tl", "Tl", "Tl", "Tl", "Tl", "Tl", "Tl", "Tl", "Tl", "Tl", "Tl", "Tl", "Tl", "Tl", "Tl", "Tl", "Tl", "Tl", "Tl", "Tl"], "cartesian_positions_angstrom": [[1.408, 6.634, -15.641], [-7.242, 8.383, -15.416], [-1.694, 5.212, -15.441], [-0.766, 11.576, -15.065], [-3.969, 10.118, -15.186], [-1.804, 2.053, -13.763], [-3.559, 13.18, -13.984], [-4.287, 7.178, -13.859], [1.147, 3.712, -13.98], [-0.997, 8.426, -13.872], [-1.144, 11.771, -11.766], [1.827, 6.95, -12.372], [-6.711, 7.913, -11.737], [-1.847, 4.965, -12.157], [-4.337, 11.768, -11.033], [-3.317, 7.873, -11.138], [0.856, 3.928, -11.075], [-0.636, 7.863, -11.013], [0.058, 1.925, -9.866], [-0.021, 9.914, -9.843], [-3.923, 5.868, -9.818], [-3.952, 13.824, -9.763], [0.027, 5.863, -9.684], [-3.94, 9.79, -9.658], [-1.958, 1.979, -8.402], [-5.878, 5.884, -8.323], [-2.01, 5.835, -8.277], [-1.889, 9.853, -8.278], [-5.968, 9.786, -8.269], [2.001, 5.943, -8.233], [-1.956, 11.805, -6.94], [-5.905, 7.83, -6.941], [1.967, 3.928, -6.954], [1.974, 7.917, -6.955], [-1.966, 3.888, -6.952], [-1.966, 7.85, -6.968], [-3.93, 3.931, -5.61], [-3.93, 7.862, -5.61], [-3.93, 11.792, -5.61], [0.0, 0.0, -5.61], [0.0, 3.931, -5.61], [0.0, 7.862, -5.61], [-3.93, 5.896, -4.171], [-3.93, 9.827, -4.171], [-3.93, 13.758, -4.171], [0.0, 1.965, -4.171], [0.0, 5.896, -4.171], [0.0, 9.827, -4.171], [-1.965, 13.758, -2.731], [-5.896, 9.827, -2.731], [1.965, 5.896, -2.731], [1.965, 9.827, -2.731], [-1.965, 5.896, -2.731], [-1.965, 9.827, -2.731], [-1.965, 11.792, -1.39], [-5.896, 7.862, -1.39], [1.965, 3.931, -1.39], [1.965, 7.862, -1.39], [-1.965, 3.931, -1.39], [-1.965, 7.862, -1.39], [-3.93, 3.931, -0.048], [-3.93, 7.862, -0.048], [-3.93, 11.792, -0.048], [0.0, 0.0, -0.048], [0.0, 3.931, -0.048], [0.0, 7.862, -0.048], [-3.93, 5.896, 1.39], [-3.93, 9.827, 1.39], [-3.93, 13.758, 1.39], [0.0, 1.965, 1.39], [0.0, 5.896, 1.39], [0.0, 9.827, 1.39], [-1.965, 13.758, 2.83], [-5.896, 9.827, 2.83], [1.965, 5.896, 2.83], [1.965, 9.827, 2.83], [-1.965, 5.896, 2.83], [-1.965, 9.827, 2.83], [-1.965, 11.792, 4.172], [-5.896, 7.862, 4.172], [1.965, 3.931, 4.172], [1.965, 7.862, 4.172], [-1.965, 3.931, 4.172], [-1.965, 7.862, 4.172], [-3.93, 3.931, 5.513], [-3.93, 7.862, 5.513], [-3.93, 11.792, 5.513], [0.0, 0.0, 5.513], [0.0, 3.931, 5.513], [0.0, 7.862, 5.513], [-3.931, 5.897, 6.943], [-3.93, 9.815, 6.954], [-3.938, 13.772, 6.951], [-0.004, 1.967, 6.945], [0.002, 5.885, 6.953], [-0.006, 9.841, 6.954], [-1.97, 5.839, 8.38], [-5.896, 5.962, 8.374], [-5.903, 9.777, 8.382], [-1.965, 2.024, 8.384], [1.963, 5.902, 8.403], [-1.968, 9.83, 8.403], [1.927, 7.929, 9.689], [-5.864, 11.738, 9.683], [-1.953, 7.798, 9.681], [-1.989, 11.867, 9.676], [-5.914, 7.868, 9.81], [-1.957, 3.933, 9.816], [-0.016, 7.848, 11.059], [-3.926, 11.826, 11.056], [-3.859, 7.832, 11.084], [-0.09, 11.837, 11.082], [0.108, 3.915, 11.099], [3.82, 7.89, 11.101], [-3.259, 9.843, 12.496], [-0.693, 9.832, 12.498], [0.673, 5.924, 12.562], [-4.613, 13.744, 12.561], [-3.948, 5.906, 12.634], [0.032, 1.974, 12.655], [-1.724, 4.159, 13.905], [-6.152, 7.582, 13.94], [-5.583, 11.084, 14.415], [1.614, 8.571, 14.392], [-2.059, 7.577, 14.459], [-1.903, 12.052, 14.524], [-4.285, 14.293, 16.422], [0.326, 5.407, 16.357], [-5.048, 8.153, 16.972], [-2.968, 3.629, 16.833], [-1.938, 9.752, 17.065], [0.128, 2.155, 17.453], [1.147, 8.372, 18.019], [-4.633, 11.403, 18.013], [-2.183, 6.678, 18.191], [-1.569, 13.034, 18.244], [1.227, 5.509, 19.594], [-0.844, 10.209, 20.092], [-7.457, 7.354, 19.625], [-1.706, 3.812, 19.777], [-4.081, 8.687, 20.044], [-3.43, 11.998, 21.024], [1.978, 8.67, 21.382], [-4.197, 5.574, 21.334], [-6.649, 10.347, 21.032], [-1.163, 7.156, 21.322]]}}, {"contact_face": "(10-10)", "contact_strains_percent": [4.9, -0.2], "area_angstrom2": 61.8, "formula": "As20Ga34P16Tl31", "electron_barrier_eV": 1.26, "hole_barrier_eV": 0.54, "interface_energy_J_per_m2": 0.86, "k_mesh": [6, 2, 1], "largest_force_eV_per_angstrom": 0.054, "relaxation_settled": true, "thickest_mixed_layer_angstrom": 0.0, "contact_atoms": 31, "contact_atoms_over_3.6_angstrom_from_the_semiconductors": 22, "structure_from_the_learned_potential": {"lattice_angstrom": [[3.93, 3.931, 0.0], [-7.861, 7.861, 0.0], [-1.511, -5.264, 40.573]], "species": ["Tl", "Tl", "Tl", "Tl", "Tl", "Tl", "Tl", "Tl", "Tl", "Tl", "Tl", "Tl", "Ga", "Ga", "As", "As", "As", "As", "Ga", "Ga", "Ga", "Ga", "P", "P", "P", "P", "Ga", "Ga", "Ga", "Ga", "As", "As", "As", "As", "Ga", "Ga", "Ga", "Ga", "P", "P", "P", "P", "Ga", "Ga", "Ga", "Ga", "As", "As", "As", "As", "Ga", "Ga", "Ga", "Ga", "P", "P", "P", "P", "Ga", "Ga", "Ga", "Ga", "As", "As", "As", "As", "Ga", "Ga", "Ga", "Ga", "P", "P", "P", "P", "Ga", "Ga", "Ga", "Ga", "As", "As", "As", "As", "Tl", "Tl", "Tl", "Tl", "Tl", "Tl", "Tl", "Tl", "Tl", "Tl", "Tl", "Tl", "Tl", "Tl", "Tl", "Tl", "Tl", "Tl", "Tl"], "cartesian_positions_angstrom": [[-2.431, 7.263, -19.492], [2.306, 3.231, -20.694], [-5.221, 7.406, -13.717], [2.837, 3.728, -16.503], [-0.834, 4.422, -16.839], [-2.843, 5.022, -14.347], [0.895, 5.705, -14.469], [-4.316, 10.488, -13.522], [-7.544, 9.979, -14.462], [-1.565, 7.849, -11.664], [1.371, 4.041, -11.554], [-1.979, 3.922, -11.398], [-4.609, 7.86, -10.933], [-7.193, 7.865, -11.013], [-0.016, 5.957, -9.877], [-3.945, 5.799, -9.834], [0.014, 2.037, -9.834], [-3.922, 9.838, -9.688], [-1.956, 5.895, -8.324], [1.93, 5.896, -8.336], [-5.843, 5.858, -8.266], [1.92, 2.001, -8.275], [-1.961, 7.837, -6.943], [-5.894, 7.867, -6.962], [1.959, 3.954, -6.948], [-1.962, 3.923, -6.971], [-3.93, 3.931, -5.61], [-3.93, 7.862, -5.61], [0.0, 0.0, -5.61], [0.0, 3.931, -5.61], [-3.93, 5.896, -4.171], [-3.93, 9.827, -4.171], [0.0, 1.965, -4.171], [0.0, 5.896, -4.171], [-1.965, 9.827, -2.731], [-5.896, 9.827, -2.731], [1.965, 5.896, -2.731], [-1.965, 5.896, -2.731], [-1.965, 7.862, -1.39], [-5.896, 7.862, -1.39], [1.965, 3.931, -1.39], [-1.965, 3.931, -1.39], [-3.93, 3.931, -0.048], [-3.93, 7.862, -0.048], [0.0, 0.0, -0.048], [0.0, 3.931, -0.048], [-3.93, 5.896, 1.39], [-3.93, 9.827, 1.39], [0.0, 1.965, 1.39], [0.0, 5.896, 1.39], [-1.965, 9.827, 2.83], [-5.896, 9.827, 2.83], [1.965, 5.896, 2.83], [-1.965, 5.896, 2.83], [-1.965, 7.862, 4.172], [-5.896, 7.862, 4.172], [1.965, 3.931, 4.172], [-1.965, 3.931, 4.172], [-3.93, 3.931, 5.513], [-3.93, 7.862, 5.513], [0.0, 0.0, 5.513], [0.0, 3.931, 5.513], [-3.928, 5.908, 6.948], [-3.949, 9.83, 6.955], [0.03, 1.948, 6.959], [0.004, 5.882, 6.941], [1.97, 5.849, 8.358], [-5.904, 5.96, 8.368], [-1.963, 5.91, 8.39], [-5.884, 9.818, 8.449], [-1.932, 7.938, 9.68], [-1.979, 3.878, 9.658], [1.932, 3.932, 9.781], [-5.855, 7.857, 9.82], [0.028, 7.857, 11.044], [-3.812, 7.891, 11.116], [-0.094, 3.897, 11.085], [-3.955, 11.804, 11.13], [-3.205, 5.872, 12.563], [-0.611, 5.896, 12.512], [-3.842, 9.84, 12.668], [-0.184, 1.989, 12.666], [1.872, 3.598, 14.221], [-5.898, 8.079, 14.032], [-2.342, 3.048, 14.385], [-1.674, 8.467, 14.126], [2.302, 5.233, 18.447], [-3.401, 10.143, 16.644], [-0.476, 7.334, 17.188], [1.377, 1.536, 17.121], [-3.566, 6.492, 16.172], [-0.671, 4.183, 17.101], [1.07, 2.824, 20.151], [-4.133, 5.354, 22.038], [-1.325, 3.415, 22.659], [-5.932, 3.046, 23.621], [-4.675, 7.366, 19.099], [-0.28, 0.406, 21.686], [-2.714, 4.685, 19.636], [3.061, 0.632, 22.352], [-3.501, 2.744, 25.604]]}, "structure_relaxed_in_r2scan": {"lattice_angstrom": [[3.93, 3.931, 0.0], [-7.861, 7.861, 0.0], [-1.495, -5.188, 40.551]], "species": ["Tl", "Tl", "Tl", "Tl", "Tl", "Tl", "Tl", "Tl", "Tl", "Tl", "Tl", "Tl", "Ga", "Ga", "As", "As", "As", "As", "Ga", "Ga", "Ga", "Ga", "P", "P", "P", "P", "Ga", "Ga", "Ga", "Ga", "As", "As", "As", "As", "Ga", "Ga", "Ga", "Ga", "P", "P", "P", "P", "Ga", "Ga", "Ga", "Ga", "As", "As", "As", "As", "Ga", "Ga", "Ga", "Ga", "P", "P", "P", "P", "Ga", "Ga", "Ga", "Ga", "As", "As", "As", "As", "Ga", "Ga", "Ga", "Ga", "P", "P", "P", "P", "Ga", "Ga", "Ga", "Ga", "As", "As", "As", "As", "Tl", "Tl", "Tl", "Tl", "Tl", "Tl", "Tl", "Tl", "Tl", "Tl", "Tl", "Tl", "Tl", "Tl", "Tl", "Tl", "Tl", "Tl", "Tl"], "cartesian_positions_angstrom": [[-2.005, 7.073, -19.111], [2.482, 4.026, -20.78], [-5.161, 7.478, -13.644], [2.857, 3.943, -16.556], [-0.683, 4.595, -16.858], [-2.566, 5.308, -14.322], [0.857, 6.009, -14.367], [-4.343, 10.632, -13.576], [-7.539, 10.102, -14.649], [-1.631, 7.881, -11.664], [1.117, 3.949, -11.688], [-2.13, 3.876, -11.365], [-4.788, 7.814, -10.826], [-7.373, 7.834, -11.112], [-0.015, 5.912, -9.863], [-3.95, 5.782, -9.798], [-0.011, 2.001, -9.819], [-3.946, 9.814, -9.706], [-1.946, 5.888, -8.319], [1.917, 5.877, -8.332], [-5.889, 5.83, -8.262], [1.908, 1.99, -8.279], [-1.962, 7.821, -6.929], [-5.9, 7.849, -6.962], [1.958, 3.944, -6.942], [-1.966, 3.917, -6.969], [-3.93, 3.931, -5.61], [-3.93, 7.862, -5.61], [0.0, 0.0, -5.61], [0.0, 3.931, -5.61], [-3.93, 5.896, -4.171], [-3.93, 9.827, -4.171], [0.0, 1.965, -4.171], [0.0, 5.896, -4.171], [-1.965, 9.827, -2.731], [-5.896, 9.827, -2.731], [1.965, 5.896, -2.731], [-1.965, 5.896, -2.731], [-1.965, 7.862, -1.39], [-5.896, 7.862, -1.39], [1.965, 3.931, -1.39], [-1.965, 3.931, -1.39], [-3.93, 3.931, -0.048], [-3.93, 7.862, -0.048], [0.0, 0.0, -0.048], [0.0, 3.931, -0.048], [-3.93, 5.896, 1.39], [-3.93, 9.827, 1.39], [0.0, 1.965, 1.39], [0.0, 5.896, 1.39], [-1.965, 9.827, 2.83], [-5.896, 9.827, 2.83], [1.965, 5.896, 2.83], [-1.965, 5.896, 2.83], [-1.965, 7.862, 4.172], [-5.896, 7.862, 4.172], [1.965, 3.931, 4.172], [-1.965, 3.931, 4.172], [-3.93, 3.931, 5.513], [-3.93, 7.862, 5.513], [0.0, 0.0, 5.513], [0.0, 3.931, 5.513], [-3.928, 5.904, 6.942], [-3.952, 9.835, 6.958], [0.019, 1.949, 6.959], [-0.006, 5.883, 6.942], [1.966, 5.825, 8.361], [-5.901, 5.942, 8.362], [-1.966, 5.883, 8.388], [-5.896, 9.809, 8.446], [-1.937, 7.911, 9.663], [-1.991, 3.853, 9.665], [1.928, 3.919, 9.79], [-5.869, 7.837, 9.796], [0.001, 7.824, 11.026], [-3.824, 7.843, 11.082], [-0.103, 3.872, 11.09], [-3.943, 11.774, 11.126], [-3.22, 5.831, 12.533], [-0.675, 5.89, 12.514], [-3.819, 9.788, 12.622], [-0.154, 1.946, 12.646], [1.96, 3.575, 14.2], [-5.929, 8.027, 14.024], [-2.316, 3.144, 14.367], [-1.711, 8.371, 14.219], [2.1, 5.737, 18.47], [-3.894, 9.816, 16.764], [-0.739, 7.559, 17.9], [0.899, 1.074, 17.117], [-3.669, 6.409, 16.21], [-0.28, 4.32, 16.686], [1.572, 2.858, 19.756], [-4.625, 4.927, 21.732], [-1.371, 3.8, 23.156], [-6.424, 2.9, 23.636], [-3.788, 7.38, 19.392], [-0.25, 1.084, 21.767], [-1.934, 4.756, 19.636], [3.185, 0.874, 22.137], [-3.6, 3.237, 25.209]]}}], "notes_on_the_results": {"notes": ["in cells 1 and 2 the two interfaces together are rich in the semiconductor's anions, as the search could choose among a face's endings and add atoms; a real contact with fewer to draw on could have another barrier", "the search could add or remove atoms at the chemical potentials given, as if from a reservoir, and the interface energy includes what that gained; had the two crystals been their only source, with pure elements left over or the alloy's proportions shifted, the same cells would give 0.94 J/m², or less if those elements reacted in turn", "in cell 3 the thin contact has sheared, changed its structure or lost its order, as most atoms in its middle have left its crystal's sites, and the interface energy includes what that gained", "along (001) this ordered alloy is a stack of pure planes, and the search tried only three of each face's four endings, so which parent compound's layer meets the contact, and a surplus of up to a plane, may come from that limit or from only a slight preference"]}, "run_times": ["structure search with the learned potential PET-MAD, 3 runs (101 to 146 atoms): 341 to 607 s each on 16 vCPUs (AMD EPYC, Intel Xeon).", "r²SCAN relaxation in our DFT code, 3 runs (101 to 146 atoms): 191 to 424 s each on 16 vCPUs (AMD EPYC).", "r²SCAN single point in our DFT code (143 atoms): 442 s on 60 vCPUs (Intel Xeon).", "r²SCAN single point in our DFT code (146 atoms): 143 s on 60 vCPUs (AMD EPYC).", "r²SCAN single point in our DFT code (101 atoms): 108 s on 16 vCPUs (Intel Xeon)."]}